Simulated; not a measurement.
{"series": "Core levels after adsorption of O on amorphous SiO₂", "what_changes": "how the surface is ended", "about": "These values are gathered from the members' own records, and the series may have further members that aren't given here. A pair of members is compared in the methods that have both. The methods disagree on it if two put it in opposite orders, each by more than any stated margin, and it's otherwise too close to tell if one is within that margin. Signs are counted likewise. A percentage is null where the mean size is within the margin. Agreement between methods doesn't show that they're right.", "quantities": [{"quantity": "O 1s binding energy from the clean face's vacuum level, in eV", "methods_and_checks": ["Plane-wave PAW DFT in VASP 6.6.1, as the difference of total energies with and without a core hole, corrected on a surface for the hole's periodic images. Each functional takes the same structure, which r²SCAN+rVV10 in our DFT code relaxed, mostly from a learned potential's proposal. Each element's binding energies are tied to one measured line, so the functionals' agreement on their size shows little, and it's their changes between members that test them. The runs have a frozen core, and on our test molecules r²SCAN's 2p shifts of Al, Si, P and S were on average 6 to 7% larger than all-electron PySCF's, by up to 0.6 eV, and some metals' were off by as large a share or more. A small shift whose initial- and final-state parts nearly cancel can be off by a larger one. A member with unlike atoms of an element gives the sort that its note names. Unless the quantity names an element, that atom can be of another element from one member to the next, as the one that binds comes first. Outside metals each face has its own zero, its vacuum level, so a change of binding energy between faces includes that of their potentials, and spectra wouldn't show it as it stands. Members can differ in their site and coverage, and their own records have the known errors."], "members": [{"member": "amorphous SiO₂ with 4.1 Si–CH₃ per nm²", "note": "1s of O, bonded to O and Si of the surface; its own record has a doubt; its sort is unchecked against measurements. Its energy was slow to settle, probably as electrons drifted into a level that the hole pulls down, so every functional's value may include some or all of that transfer.", "HSE06": 538.23, "PBEsol": 538.17}, {"member": "amorphous SiO₂ with 4.1 F per nm²", "note": "1s of O, bonded to O and Si of the surface; its own record has a doubt; its sort is unchecked against measurements. Its energy was slow to settle, probably as electrons drifted into a level that the hole pulls down, so every functional's value may include some or all of that transfer.", "HSE06": 539.85, "PBEsol": 539.69}, {"member": "amorphous SiO₂ with 4.1 OH per nm²", "note": "1s of O, bonded to O and Si of the surface; its own record has a doubt; its sort is unchecked against measurements. Its energy was slow to settle, probably as electrons drifted into a level that the hole pulls down, so every functional's value may include some or all of that transfer.", "HSE06": 539.54, "PBEsol": 539.3}, {"member": "dried amorphous SiO₂, with strained, exposed Si and 1.4 free OH per nm²", "note": "1s of O, bonded to O and Si of the surface; its own record has a doubt; its sort is unchecked against measurements. Its energy was slow to settle, probably as electrons drifted into a level that the hole pulls down, so every functional's value may include some or all of that transfer.", "HSE06": 539.58, "PBEsol": 539.44}]}, {"quantity": "shift from the substrate's own line, of a surface atom that the species has changed, in eV", "methods_and_checks": ["Plane-wave PAW DFT in VASP 6.6.1, as the difference of total energies with and without a core hole, corrected on a surface for the hole's periodic images. Each functional takes the same structure, which r²SCAN+rVV10 in our DFT code relaxed, mostly from a learned potential's proposal. Each element's binding energies are tied to one measured line, so the functionals' agreement on their size shows little, and it's their changes between members that test them. The runs have a frozen core, and on our test molecules r²SCAN's 2p shifts of Al, Si, P and S were on average 6 to 7% larger than all-electron PySCF's, by up to 0.6 eV, and some metals' were off by as large a share or more. A small shift whose initial- and final-state parts nearly cancel can be off by a larger one. A member with unlike atoms of an element gives the sort that its note names. Unless the quantity names an element, that atom can be of another element from one member to the next, as the one that binds comes first. Outside metals each face has its own zero, its vacuum level, so a change of binding energy between faces includes that of their potentials, and spectra wouldn't show it as it stands. Members can differ in their site and coverage, and their own records have the known errors."], "members": [{"member": "amorphous SiO₂ with 4.1 Si–CH₃ per nm²", "note": "2p3/2 of surface Si bonded to 2 O and C, and to O of the species; its sort is unchecked against measurements", "r²SCAN": -0.71, "HSE06": -0.67, "PBEsol": -0.63}, {"member": "amorphous SiO₂ with 4.1 F per nm²", "note": "2p3/2 of surface Si bonded to 3 O, and to O of the species; its sort is unchecked against measurements", "r²SCAN": -0.18, "HSE06": -0.16, "PBEsol": -0.18}, {"member": "amorphous SiO₂ with 4.1 OH per nm²", "note": "2p3/2 of surface Si bonded to 3 O, and to O of the species; its sort is unchecked against measurements", "r²SCAN": 0.11, "HSE06": 0.14, "PBEsol": 0.12}, {"member": "dried amorphous SiO₂, with strained, exposed Si and 1.4 free OH per nm²", "note": "2p3/2 of surface Si bonded to 3 O, and to O of the species; its sort is unchecked against measurements", "r²SCAN": 0.2, "HSE06": 0.24, "PBEsol": 0.2}], "agreement": {"margin": 0.1, "all methods": {"on_each_member's_sign": {"agree": 4, "disagree": 0}, "on_each_pair's_order": {"agree": 5, "disagree": 0, "too_close_to_tell": 1}}, "HSE06 against r²SCAN": {"on_each_member's_sign": {"agree": 4, "disagree": 0}, "on_each_pair's_order": {"agree": 5, "disagree": 0, "too_close_to_tell": 1}, "mean_difference": 0.0325, "mean_absolute_difference_as_percent_of_the_mean_size": 10.8, "mean_absolute_difference_in_changes_between_members_as_percent_of_their_mean_size": 2.3}, "PBEsol against r²SCAN": {"on_each_member's_sign": {"agree": 4, "disagree": 0}, "on_each_pair's_order": {"agree": 5, "disagree": 0, "too_close_to_tell": 1}, "mean_difference": 0.0225, "mean_absolute_difference_as_percent_of_the_mean_size": 7.5, "mean_absolute_difference_in_changes_between_members_as_percent_of_their_mean_size": 8.3}}}]}